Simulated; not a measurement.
{"material": "amorphous SiO₂/largely crystalline HfO₂ with an oxide layer of 50% La and 50% Sc", "family": "dipole layers between amorphous silica and largely crystalline hafnia", "design": {"dopant": "La", "codopant": "Sc", "share": 50}, "added_cations_1e14_per_cm2": {"La": 3.63, "Sc": 3.63}, "method": "Learned potentials made this structure. NEP89 quenched the two films, and PET-MAD relaxed them, and then, with every mass set to 25 u, melted the middle of the stack at 5000 K, held it at 3200 K for 4.5 ps, cooled it to 1400 K in 9 ps and then to 100 K, and relaxed it. r²SCAN at 500 eV (PAW, Γ point, dipole correction) then relaxed it for up to 12 steps, towards 0.12 eV/Å. Atoms tagged 0 stayed where the potentials put them, and those tagged 2 moved as one body. The undoped stacks' and crystalline oxides' values were calculated beforehand in the DFT code, with the same PAW files. A threshold shift is the vacuum step of a blank, which is the same stack with a layer of HfO₂, less this stack's.", "check_against_measurements": "This method missed its check: for six elements, differences between mean shifts were 0.32 V off, where 0.25 was allowed and predicting no change gives 0.44. That supports a large change's direction, and not its size. The other quantities are unchecked. Measured with Sc alone, in other stacks: −0.05 V for a whole film of its oxide, with fixed charge taken out (Adachi et al., ECS Transactions 11(4), 157, 2007).", "limits": "There is no silicon channel, gate metal or fixed charge, and the layer was put at the interface by hand. The potentials have no explicit long-range electrostatics. PET-MAD's energies favour large dipoles more than r²SCAN's do, so it probably exaggerates differences between layers. The slab's free faces can set its gap. The melt's height is fixed by an assumed volume for each oxide, which the added thickness mostly repeats.", "note": "This is one small glass. Its step scatters from glass to glass by 0.6 to 1.2 V, depending on the layer, so only the mean of many is a prediction. A state's shares are as the DFT code divides it among the atoms, and another division would give other shares.", "zero_of_the_shifts": "The blank only adds HfO₂ to HfO₂, which should shift nothing, yet its vacuum step lies 0.26 ± 0.05 V from that of the stack with no layer, for an unknown cause. So the zero of these shifts is unsure by about that much, and those from the blank were mostly more negative than the measured ones.", "threshold_shift_of_all_cells_V": {"mean": -0.437, "standard_error": 0.065, "cells": 128, "mean_from_the_stack_with_no_layer": -0.172}, "r2SCAN": {"vacuum_step_hafnia_less_silica_eV": -2.028, "slab_gap_eV": 3.85, "highest_filled_state_shares": {"O": 0.93, "Si": 0.04, "Hf": 0.0, "Sc": 0.02, "La": 0.0}, "lowest_empty_state_shares": {"O": 0.46, "Si": 0.0, "Hf": 0.5, "Sc": 0.0, "La": 0.04}, "threshold_shift_V": 0.171, "largest_force_left_eV_per_angstrom": 0.084, "dopants": {"La": {"effective_coordination_number": 4.84, "oxygen_bond_angstrom": 2.389, "share_of_its_oxygens_on_Si": 0.28, "share_of_its_oxygens_on_Hf": 0.83}, "Sc": {"effective_coordination_number": 4.42, "oxygen_bond_angstrom": 2.04, "share_of_its_oxygens_on_Si": 0.67, "share_of_its_oxygens_on_Hf": 0.4}}, "Si_O_Si_bridges": 40, "oxygens_on_one_Si": 16, "O_O_bonds": 0}, "structure_from_the_learned_potentials": {"cell_angstrom": [10.5, 10.5, 29.0], "elements": "O O Si O Si O O O O O Si Si O O O O O O O Si O O Si O O O O O Si O O O O Si O Si O Si O O Si O O O Si O O O Si O Si Si Si Si Si O O O O O O O O O Si Si Si Si O Si O Si Hf O O O Hf Hf O O O O O O Hf Hf O O O O O O O O O O O O O O O Hf Hf O O Hf Hf O O Hf Hf O O O Hf O O Hf Hf Hf O Hf O O O O O Hf O O Hf Hf O Hf O O O O Hf Hf O O Hf Hf O Sc Sc O O O Sc O O O O La Sc La La O O O La O", "tags": "00010011011110000011101100110101000001010110010010111111110011111000000011221221212122212111122122222211211112222122112211212112221121111212111211111111111111111111", "positions_angstrom": [[3.497, 2.172, 6.135], [4.709, 10.22, 8.462], [0.591, 2.062, 8.496], [7.436, 2.595, 9.018], [2.102, 1.363, 6.145], [1.678, 7.81, 5.037], [0.784, 1.783, 10.049], [4.452, 5.297, 12.967], [9.574, 1.588, 8.153], [8.553, 0.81, 10.485], [6.063, 3.394, 9.026], [0.808, 5.832, 14.762], [5.548, 3.492, 10.567], [1.025, 2.388, 5.479], [9.637, 4.157, 6.228], [4.038, 8.484, 5.689], [7.383, 0.137, 8.104], [5.687, 0.768, 6.295], [6.564, 6.422, 11.778], [5.013, 6.514, 12.089], [0.058, 5.779, 9.941], [10.448, 8.305, 8.77], [4.461, 0.053, 10.006], [2.202, 3.208, 11.539], [1.365, 6.654, 7.417], [8.922, 6.267, 7.848], [8.5, 7.371, 10.316], [2.318, 7.872, 9.692], [2.509, 8.99, 5.795], [9.053, 0.502, 12.922], [2.26, 10.498, 5.27], [3.137, 0.882, 10.287], [4.19, 7.248, 8.065], [8.236, 1.189, 8.972], [9.948, 6.637, 5.502], [6.011, 10.142, 7.436], [7.526, 5.428, 5.808], [3.907, 7.662, 9.654], [5.747, 3.474, 6.209], [7.251, 6.798, 15.316], [4.978, 2.168, 6.749], [9.016, 5.503, 12.184], [0.596, 9.45, 17.674], [4.911, 2.234, 8.392], [9.001, 5.64, 6.356], [8.267, 7.847, 13.041], [5.216, 6.1, 6.169], [1.629, 1.094, 7.693], [1.963, 1.645, 11.144], [0.963, 3.523, 7.856], [8.575, 7.482, 14.6], [9.626, 6.885, 9.217], [7.404, 5.806, 16.608], [5.772, 2.297, 11.674], [8.143, 6.77, 11.793], [4.302, 6.462, 10.628], [4.104, 7.506, 16.456], [1.825, 0.681, 12.44], [6.573, 4.87, 8.262], [2.074, 9.091, 7.347], [7.268, 2.33, 12.258], [4.579, 7.736, 13.136], [9.818, 2.85, 11.903], [5.57, 0.783, 10.977], [8.751, 1.675, 11.865], [6.244, 4.941, 6.655], [4.938, 7.596, 6.697], [1.471, 7.997, 8.343], [6.199, 8.6, 6.969], [1.042, 6.544, 5.818], [1.518, 5.007, 5.534], [0.704, 3.779, 6.254], [8.325, 0.133, 14.684], [3.112, 10.206, 18.111], [6.398, 6.438, 22.148], [9.898, 3.915, 21.958], [4.948, 1.078, 18.354], [8.147, 5.322, 22.44], [8.143, 9.201, 23.894], [9.944, 1.141, 19.094], [6.398, 3.913, 21.956], [6.456, 2.285, 17.944], [2.897, 6.437, 22.15], [2.586, 7.62, 18.503], [4.647, 5.323, 22.44], [1.146, 0.075, 22.426], [8.15, 6.762, 23.96], [2.336, 2.529, 14.547], [9.896, 1.194, 22.14], [4.668, 10.372, 20.274], [8.26, 7.962, 19.296], [6.203, 0.14, 14.35], [8.116, 10.289, 20.381], [4.645, 9.202, 23.898], [4.647, 6.762, 23.963], [1.011, 4.772, 20.255], [6.394, 9.166, 21.944], [4.645, 3.948, 23.909], [9.897, 6.44, 22.138], [4.645, 1.507, 23.955], [9.897, 9.168, 21.942], [6.398, 7.912, 23.531], [4.281, 6.47, 18.272], [6.172, 10.006, 18.128], [2.897, 9.163, 21.944], [9.469, 6.14, 19.227], [10.349, 2.933, 20.145], [1.195, 2.285, 17.138], [0.85, 4.63, 15.859], [1.146, 5.323, 22.439], [9.897, 7.91, 23.525], [1.148, 3.949, 23.911], [1.146, 1.506, 23.957], [9.407, 3.897, 18.77], [2.897, 7.912, 23.531], [2.896, 1.189, 22.139], [1.386, 5.238, 13.344], [2.606, 3.478, 16.353], [9.897, 2.656, 23.538], [6.396, 2.655, 23.536], [4.503, 5.249, 20.177], [1.269, 0.762, 18.357], [8.146, 3.948, 23.912], [8.099, 5.384, 20.402], [2.895, 3.913, 21.955], [7.816, 1.776, 15.624], [3.114, 4.74, 17.994], [4.645, 0.073, 22.424], [1.142, 6.761, 23.96], [6.396, 1.19, 22.142], [9.845, 9.299, 19.71], [2.96, 3.9, 19.86], [8.146, 1.506, 23.959], [3.14, 9.048, 19.86], [1.301, 10.113, 20.248], [2.575, 9.898, 15.15], [0.231, 7.545, 19.745], [1.145, 9.201, 23.897], [2.228, 8.608, 16.678], [8.146, 0.076, 22.425], [8.869, 8.853, 15.363], [4.87, 7.842, 19.653], [6.59, 9.051, 19.744], [2.897, 2.655, 23.534], [6.155, 5.858, 17.696], [3.872, 6.513, 14.724], [1.3, 0.833, 14.374], [4.434, 2.563, 19.668], [10.152, 0.93, 15.353], [1.85, 7.038, 15.263], [0.142, 4.639, 11.584], [4.467, 8.986, 10.526], [9.83, 6.454, 14.697], [7.433, 4.305, 16.032], [4.033, 2.049, 16.779], [6.482, 3.913, 19.465], [3.11, 3.8, 13.176], [9.459, 3.019, 16.516], [4.393, 10.099, 13.378], [8.808, 6.097, 17.359], [1.693, 2.27, 19.788], [3.906, 4.605, 15.273], [5.867, 2.683, 15.332], [4.726, 2.371, 12.909]]}, "structure_after_r2SCAN": {"cell_angstrom": [10.5, 10.5, 29.0], "elements": "O O Si O Si O O O O O Si Si O O O O O O O Si O O Si O O O O O Si O O O O Si O Si O Si O O Si O O O Si O O O Si O Si Si Si Si Si O O O O O O O O O Si Si Si Si O Si O Si Hf O O O Hf Hf O O O O O O Hf Hf O O O O O O O O O O O O O O O Hf Hf O O Hf Hf O O Hf Hf O O O Hf O O Hf Hf Hf O Hf O O O O O Hf O O Hf Hf O Hf O O O O Hf Hf O O Hf Hf O Sc Sc O O O Sc O O O O La Sc La La O O O La O", "tags": "00010011011110000011101100110101000001010110010010111111110011111000000011221221212122212111122122222211211112222122112211212112221121111212111211111111111111111111", "positions_angstrom": [[3.497, 2.172, 6.135], [4.709, 10.22, 8.462], [0.591, 2.062, 8.496], [7.439, 2.595, 9.024], [2.102, 1.363, 6.145], [1.678, 7.81, 5.037], [0.778, 1.764, 10.045], [4.46, 5.205, 12.931], [9.574, 1.588, 8.153], [8.557, 0.798, 10.481], [6.062, 3.389, 9.025], [0.838, 5.721, 14.744], [5.563, 3.465, 10.577], [1.025, 2.388, 5.479], [9.637, 4.157, 6.228], [4.038, 8.484, 5.689], [7.383, 0.137, 8.104], [5.687, 0.768, 6.295], [6.58, 6.367, 11.781], [5.025, 6.432, 12.068], [0.075, 5.774, 9.932], [10.448, 8.305, 8.77], [4.469, 0.034, 10.001], [2.223, 3.151, 11.525], [1.365, 6.654, 7.417], [8.922, 6.267, 7.848], [8.505, 7.341, 10.317], [2.32, 7.87, 9.693], [2.509, 8.99, 5.795], [9.059, 0.431, 12.918], [2.26, 10.498, 5.27], [3.152, 0.867, 10.268], [4.19, 7.248, 8.065], [8.236, 1.189, 8.972], [9.948, 6.637, 5.502], [6.011, 10.142, 7.436], [7.526, 5.428, 5.808], [3.904, 7.644, 9.654], [5.747, 3.474, 6.209], [7.268, 6.684, 15.29], [4.978, 2.168, 6.749], [9.033, 5.444, 12.155], [0.659, 9.253, 17.646], [4.911, 2.234, 8.392], [9.001, 5.64, 6.356], [8.309, 7.775, 13.044], [5.216, 6.1, 6.169], [1.629, 1.094, 7.693], [1.968, 1.597, 11.125], [0.963, 3.523, 7.856], [8.601, 7.373, 14.598], [9.635, 6.878, 9.213], [7.404, 5.631, 16.532], [5.786, 2.254, 11.663], [8.159, 6.716, 11.782], [4.306, 6.433, 10.613], [4.145, 7.338, 16.446], [1.835, 0.61, 12.4], [6.573, 4.87, 8.262], [2.074, 9.091, 7.347], [7.274, 2.275, 12.274], [4.588, 7.638, 13.129], [9.832, 2.794, 11.953], [5.593, 0.756, 10.95], [8.758, 1.625, 11.879], [6.244, 4.941, 6.655], [4.938, 7.596, 6.697], [1.471, 7.997, 8.343], [6.199, 8.6, 6.969], [1.042, 6.544, 5.818], [1.518, 5.007, 5.534], [0.704, 3.779, 6.254], [8.347, 0.001, 14.672], [3.174, 10.051, 18.098], [6.49, 6.185, 22.139], [9.99, 3.662, 21.949], [4.997, 0.911, 18.327], [8.24, 5.07, 22.431], [8.236, 8.949, 23.884], [10.018, 0.93, 19.114], [6.49, 3.661, 21.947], [6.486, 2.137, 17.904], [2.99, 6.185, 22.14], [2.65, 7.456, 18.493], [4.74, 5.071, 22.431], [1.238, -0.178, 22.416], [8.243, 6.51, 23.951], [2.325, 2.399, 14.532], [9.989, 0.942, 22.131], [4.766, 10.161, 20.266], [8.316, 7.744, 19.242], [6.235, 0.03, 14.289], [8.194, 10.066, 20.364], [4.737, 8.95, 23.888], [4.74, 6.509, 23.954], [1.116, 4.537, 20.276], [6.487, 8.913, 21.935], [4.738, 3.696, 23.9], [9.99, 6.188, 22.129], [4.738, 1.254, 23.945], [9.99, 8.916, 21.933], [6.491, 7.66, 23.521], [4.312, 6.282, 18.263], [6.235, 9.842, 18.11], [2.99, 8.911, 21.934], [9.5, 5.933, 19.168], [10.431, 2.725, 20.116], [1.214, 2.138, 17.14], [0.896, 4.518, 15.841], [1.239, 5.07, 22.43], [9.99, 7.658, 23.516], [1.24, 3.696, 23.902], [1.239, 1.254, 23.947], [9.499, 3.689, 18.739], [2.99, 7.659, 23.522], [2.989, 0.937, 22.129], [1.403, 5.141, 13.323], [2.625, 3.317, 16.34], [9.99, 2.404, 23.529], [6.489, 2.403, 23.527], [4.57, 5.046, 20.164], [1.309, 0.579, 18.32], [8.238, 3.696, 23.903], [8.198, 5.153, 20.394], [2.988, 3.661, 21.946], [7.837, 1.605, 15.654], [3.153, 4.545, 17.996], [4.738, -0.179, 22.415], [1.235, 6.509, 23.951], [6.489, 0.937, 22.133], [9.929, 9.066, 19.677], [3.037, 3.679, 19.854], [8.239, 1.254, 23.949], [3.226, 8.87, 19.839], [1.382, 9.888, 20.228], [2.6, 9.765, 15.122], [0.286, 7.307, 19.688], [1.238, 8.949, 23.887], [2.308, 8.456, 16.648], [8.239, -0.176, 22.416], [8.879, 8.728, 15.391], [4.951, 7.648, 19.616], [6.66, 8.865, 19.707], [2.989, 2.403, 23.525], [6.166, 5.658, 17.627], [3.912, 6.374, 14.703], [1.311, 0.694, 14.336], [4.522, 2.349, 19.68], [10.178, 0.794, 15.336], [1.891, 6.91, 15.246], [0.156, 4.586, 11.555], [4.464, 8.969, 10.529], [9.86, 6.349, 14.686], [7.427, 4.164, 15.882], [4.06, 1.895, 16.756], [6.54, 3.73, 19.44], [3.117, 3.695, 13.178], [9.487, 2.914, 16.442], [4.41, 9.984, 13.321], [8.809, 5.851, 17.308], [1.778, 2.052, 19.755], [3.908, 4.457, 15.234], [5.882, 2.501, 15.285], [4.736, 2.298, 12.897]]}, "run_times": ["melt and quench of 2 cells with the learned potential PET-MAD, 64 runs (164 atoms): 2,180 to 5,998 s each on 4 vCPUs (AMD EPYC, Intel Xeon).", "r²SCAN relaxation, 128 runs (164 atoms): 141 to 934 s each on 16 vCPUs (AMD EPYC, Intel Xeon).", "HSE06 single point, 4 runs (164 atoms): 595 to 769 s each on 16 vCPUs (AMD EPYC, Intel Xeon)."]}